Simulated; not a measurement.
{"formula": "CuAu6In2", "space_group": "P4_2/mnm", "property": "orbital make-up of the electronic states", "method": {"name": "r²SCAN, with Löwdin's projections of the states", "program": "our DFT code", "known_error": "In our tests on 61 crystals, our DFT code and VASP agreed within 0.05 eV on a centre and 1 point on a share nine times in ten, but another choice of orbitals often changes a share by 10 to 60% of itself, and typically moves a centre by 0.1 eV, or by 0.3 for an early metal's d and 0.7 for a metal's p."}, "notes": ["Our DFT code projects the states on free atoms' orbitals, made orthogonal by Löwdin's method, and our own script averages over energy, so counts and shares are approximate.", "A shell's centre is the mean energy of the middle 80% of its filled states, over all its element's atoms, and its marks are the means around their 10% and 90% points. Its count includes its share of the bonds, so a formally empty shell has one too.", "Energies are from the Fermi level, and states are counted down to −12 eV, or −17 for In 5s and In 5p. A shell may have gaps between its marks, so its centre is a mean and needn't be a level. Weight in a distant band can pull a mark far out, and the centre too.", "Densities of states are of both spins, and are converged to about 5%, except beside narrow peaks and in dips. Those at the Fermi level are averaged over about 0.1 eV, so beside a steep edge they take in its tail.", "The rest of the states lies in shells that aren't named, such as most elements' outer s, or in no orbital, as between the atoms. Most metals' empty p shells aren't projected on, so their neighbours' counts and shares take in part of that weight.", "These states are calculated without spin–orbit coupling, which would split Au 5d and In 5p."], "values": {"filled_shells": {"Cu 3d": {"electrons_per_atom": 9.8, "centre_eV": -2.71, "lower_mark_eV": -4.3, "upper_mark_eV": -2.1}, "Au 5d": {"electrons_per_atom": 9.7, "centre_eV": -4.86, "lower_mark_eV": -6.5, "upper_mark_eV": -3.0}, "In 5s": {"electrons_per_atom": 1.3, "centre_eV": -6.5, "lower_mark_eV": -9.4, "upper_mark_eV": -1.1}, "In 5p": {"electrons_per_atom": 2.5, "centre_eV": -4.31, "lower_mark_eV": -7.7, "upper_mark_eV": -0.7}}, "states_at_the_fermi_level_per_eV_per_atom": 0.24, "mean_states_per_eV_per_atom_in_ranges_from_the_fermi_level": {"−1.5 to 0 eV": 0.3, "−0.3 to 0 eV": 0.21, "0 to 0.3 eV": 0.27, "0 to 1.5 eV": 0.29}, "shares_at_the_fermi_level_percent": {"In 5p": 32, "Au 5d": 19, "In 5s": 9, "Cu 3d": 4, "the rest": 37}, "states_at_the_fermi_level_per_eV_per_atom_of_its_element": {"Cu 3d": 0.076, "Au 5d": 0.066, "In 5s": 0.094, "In 5p": 0.34}}, "structure": {"cell": {"a": 8.798, "c": 4.099}, "sites": [["Cu", "2a", 0, 0, 0], ["Au", "4f", 0.3501, 0.3501, 0], ["Au", "8i", -0.0005, 0.6727, 0], ["In", "4g", 0.3267, 0.6733, 0]], "relaxed_in": "r²SCAN", "starting_structure": "a calculated one from the Alexandria database"}, "ground_state": {"method": "r²SCAN", "program": "our DFT code", "energy_above_hull_meV_per_atom": 23, "magnetic_order": "none"}, "notes_on_the_results": {"notes": ["Within 1.5 eV of the Fermi level the density of states, per eV and atom and averaged over about 0.1 eV, is highest (0.41) at +1.30 eV. Within 1.5 eV of the Fermi level it is lowest (0.20) at −0.20 eV."]}, "run_times": {"this_property": ["Our DFT code, r²SCAN single point with density of states (18 atoms, 144 k-points, 1,024-point k-mesh for the density of states): 93 s on 16 vCPUs (Intel Xeon)."]}}